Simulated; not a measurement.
{"formula": "Ag3NbSe2S2", "space_group": "Cmm2", "property": "electronic permittivity and Born charges", "method": {"name": "HSE06 perturbation theory, with the ions held, on the structure from r²SCAN+rVV10", "program": "dft", "known_error": "In our tests of HSE06 on 19 crystals without moments, the electronic permittivity was typically 2% from the measured one, and at worst 35% too low."}, "notes": ["The indices and the reflectance, at normal incidence, hold well below the gap and above the vibrations, and the polarisability is by Clausius and Mossotti's relation. A single permittivity is a mean over directions, and the single index and the reflectance follow from the mean electronic permittivity. The principal indices are listed lowest first, and the birefringence is their spread.", "Tensors have x along a and y in the plane of a and b, and a Born tensor is that of the atom at its site's listed position, with a row for each direction of the field. An element's sites are numbered in the structure's order.", "The structure's stability wasn't tested in HSE06.", "The remaining notes are on the crystal's structure and ground state.", "r²SCAN+rVV10 puts Cu's and Ag's filled d levels too high, so such a compound's gap is typically 0.6 to 1.1 eV too narrow, and can close."], "values": {"electronic_permittivity": 4.85, "refractive_index": 2.2, "principal_refractive_indices": [2.193, 2.202, 2.212], "birefringence": 0.018, "reflectance_below_the_gap": 0.141, "electronic_polarisability_Å3_per_formula_unit": 29.7, "electronic_permittivity_tensor": [[4.85, 0, 0], [0, 4.89, 0], [0, 0, 4.81]], "born_charges_e": [{"site": "Ag1", "mean": 0.42, "tensor": [[0.47, 0, 0], [0, 0.41, 0], [0, 0, 0.39]]}, {"site": "Ag2", "mean": 0.42, "tensor": [[0.34, -0.01, 0], [-0.06, 0.49, 0], [0, 0, 0.43]]}, {"site": "Nb", "mean": 2.16, "tensor": [[2.03, 0, 0], [0, 2.28, 0], [0, 0, 2.15]]}, {"site": "Se", "mean": -0.8, "tensor": [[-1.24, 0, -0.61], [0, -0.41, 0], [-0.63, 0, -0.75]]}, {"site": "S", "mean": -0.91, "tensor": [[-0.36, 0, 0], [0, -1.42, 0.72], [0, 0.69, -0.96]]}]}, "structure": {"cell": {"a": 8.347, "b": 8.773, "c": 6.051}, "sites": [["Ag", "2a", 0, 0, 0], ["Ag", "4c", 0.25, 0.25, 0.4981], ["Nb", "2a", 0, 0, 0.4995], ["Se", "4d", 0.2452, 0, 0.7348], ["S", "4e", 0, 0.2163, 0.2748]], "relaxed_in": "r²SCAN+rVV10", "starting_structure": "a calculated one from the Open Quantum Materials Database"}, "ground_state": {"method": "r²SCAN+rVV10", "program": "dft", "energy_above_hull_meV_per_atom": 60, "magnetic_order": "none"}, "run_times": {"this_property": ["HSE06 single point (8 atoms, 3×3×3 k-mesh): 13 s on 16 vCPUs (AMD EPYC).", "HSE06 DFPT permittivity and Born charges with their ground state (8 atoms, 3×3×3 k-mesh, further k-points of its own for the field's response): 57 s on 16 vCPUs (AMD EPYC).", "Together these used 19 vCPU-minutes."]}}